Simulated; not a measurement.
{"formula": "Mg2ZrPt3", "space_group": "P4/mmm", "property": "magnetic ground state among collinear orders", "method": {"name": "r²SCAN", "program": "dft", "known_error": "On metals with no moment on V to Ni or in an f shell in our tests, it told rightly whether a magnet has a net moment or is an antiferromagnet in 4 of 7, gave moments to 7 of 18 that have no magnetic order, and made weak magnets' moments several times too large. Its competing phases and elements may have used any of our builds. Put on one zero, their energies agreed within 0.13 meV per atom in nine of ten, but about one magnetic run in fifty ended in another state."}, "notes": ["The moments are spins alone, and a site's is that within a sphere whose radius is about 0.4 of its atom's shortest bond.", "The values with spin–orbit coupling rest on a further run, with no atom moved and the spins started along c. All the others leave it out."], "caution": "Some of these results are doubtful; see the notes after them.", "structure": {"cell": {"a": 3.049, "c": 10.578}, "sites": [["Mg", "2g", 0, 0, 0.3431], ["Zr", "1a", 0, 0, 0], ["Pt", "1d", 0.5, 0.5, 0.5], ["Pt", "2h", 0.5, 0.5, 0.1802]], "relaxed_in": "r²SCAN", "starting_structure": "a calculated one from the Alexandria database"}, "values": {"magnetic_order": "antiferromagnetic", "kind_of_order_is_decided_in_this_method": false, "net_moment_μB_per_formula_unit": 0.0, "site_moments_μB": {"Zr": [0.25, -0.25]}, "with_spin_orbit": {"sizes_of_spin_moments_μB": {"Zr": 0.27}}, "without_it_on_the_same_k_points": {"sizes_of_spin_moments_μB": {"Zr": 0.27}}, "list_of_orders": [{"order": "the ground state's order (spins opposed in all of the Zr–Zr pairs at 10.62 Å)", "energy_meV_per_magnetic_atom": -0.2}, {"order": "parallel spins", "energy_meV_per_magnetic_atom": 0}, {"order": "no moments", "energy_meV_per_magnetic_atom": 8.9}]}, "ground_state": {"method": "r²SCAN", "program": "dft", "energy_above_hull_meV_per_atom": 57}, "notes_on_the_results": {"notes": ["By their coarse meshes of k-points, the list's energies can be several meV off.", "The magnetic order is undecided, since the lowest states are too close to rank with confidence. One of them has a net moment of 0.4 μB per formula unit, and the values are for another. Spins are parallel out to 9.64 Å, and opposed in all of the Zr–Zr pairs at 10.58 Å and in none at 10.99 Å. The spins form alternating (001) layers, 10.6 Å apart. DFT often gives a metal weak moments that the real one lacks, so this one's may not be real.", "This is the lowest state found from seven collinear starts. The list's distances and energies, per Zr, are from rougher runs with fewer k-points, on the structure relaxed from parallel spins. With the two compared states relaxed and with the full k-points, this state lies 0.4 meV per Zr below parallel spins."]}}